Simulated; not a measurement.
{"formula": "Ba4SrSn5O15", "space_group": "P4/mmm", "property": "phonon spectrum", "method": {"name": "harmonic phonons by finite displacements in r²SCAN", "program": "Our DFT code for the forces and phonopy 4.13 for the interpolation, with our own scripts for the force constants and sums", "known_error": "In our tests of r²SCAN, 11 of 136 crystals with a measured structure had an imaginary mode, and in 7 crystals whose lowest mode was at 20i to 73i cm⁻¹, VASP's lay within 9 cm⁻¹ of it."}, "notes": ["The force constants are from frozen waves at 6 distinct wavevectors, on a superlattice that is at least 8 Å across.", "The LO–TO splitting is from Born charges and ε∞ found by perturbation theory in our DFT code with r²SCAN.", "The optical frequencies at Γ are without the shift of the longitudinal modes.", "The zone's boundary is listed only where a wave doubles the cell.", "The dispersion's lines are in the reciprocal axes of the conventional cell, and run from Γ up to the wave that doubles the primitive cell. A point with * is interpolated, which is least sure for the lowest branches, and can make a real mode imaginary. At ζ = 0 the longitudinal modes have their shift for that direction. On a superlattice under 10 Å across, a low mode with * can be off by half or more, as one was in our test of HfVGe.", "A negative frequency is an imaginary one.", "The values leave out spin–orbit coupling.", "The remaining notes are on the crystal's structure and ground state.", "The gap of an oxide of Zn, Cd, In or tetravalent Sn in r²SCAN is often half the real one."], "caution": "Some of these results are doubtful; see the notes after them.", "structure": {"cell": {"a": 4.117, "c": 20.585}, "sites": [["Ba", "2g", 0, 0, 0.1979], ["Ba", "2g", 0, 0, 0.3994], ["Sr", "1a", 0, 0, 0], ["Sn", "1d", 0.5, 0.5, 0.5], ["Sn", "2h", 0.5, 0.5, 0.098], ["Sn", "2h", 0.5, 0.5, 0.2989], ["O", "1c", 0.5, 0.5, 0], ["O", "2e", 0, 0.5, 0.5], ["O", "2h", 0.5, 0.5, 0.1985], ["O", "2h", 0.5, 0.5, 0.3995], ["O", "4i", 0, 0.5, 0.0963], ["O", "4i", 0, 0.5, 0.2988]], "relaxed_in": "r²SCAN", "starting_structure": "a calculated one from the Materials Project"}, "values": {"has_imaginary_modes": true, "most_imaginary_frequency_cm-1": -92, "most_imaginary_at": "A", "highest_frequency_cm-1": 796, "optical_frequencies_at_gamma_cm-1": [55, 55, 55, 55, 74, 74, 91, 91, 93, 95, 110, 110, 124, 124, 125, 130, 130, 132, 132, 133, 133, 138, 144, 172, 176, 201, 201, 213, 218, 220, 232, 232, 233, 234, 234, 236, 240, 240, 246, 246, 247, 250, 250, 251, 252, 252, 252, 252, 257, 257, 257, 257, 258, 397, 397, 412, 414, 622, 630, 630, 631, 631, 632, 632, 639, 639, 640, 640, 686, 693, 701, 783], "highest_longitudinal_frequency_at_gamma_cm-1": 796, "frequencies_at_zone_boundary_cm-1": {"A": [-92, -92, -87, -73, 76, 84, 84, 89, 91, 96, 105, 105, 107, 107, 108, 110, 110, 113, 113, 115, 116, 116, 119, 119, 134, 134, 173, 174, 205, 205, 210, 210, 237, 243, 268, 268, 273, 273, 275, 275, 276, 276, 277, 277, 277, 322, 322, 326, 326, 337, 337, 343, 343, 347, 352, 352, 363, 366, 388, 394, 480, 482, 484, 485, 498, 500, 528, 546, 604, 650, 749, 752, 760, 761, 793], "M": [-90, -90, -87, -73, 76, 87, 87, 89, 91, 96, 96, 99, 101, 105, 108, 108, 110, 110, 111, 114, 114, 114, 117, 117, 160, 167, 167, 176, 176, 204, 207, 224, 224, 260, 265, 265, 273, 274, 274, 275, 275, 276, 276, 277, 277, 321, 321, 328, 328, 335, 335, 343, 343, 352, 352, 352, 352, 376, 381, 395, 482, 484, 485, 488, 498, 500, 507, 571, 589, 653, 746, 757, 757, 762, 793], "R": [-59, 77, 87, 94, 95, 96, 96, 96, 98, 98, 100, 104, 110, 112, 124, 124, 126, 134, 137, 149, 151, 151, 152, 154, 160, 197, 201, 210, 213, 217, 219, 222, 222, 228, 233, 236, 244, 248, 255, 259, 262, 263, 265, 266, 271, 271, 275, 276, 281, 294, 300, 309, 313, 323, 325, 392, 402, 404, 412, 417, 485, 523, 538, 598, 632, 633, 634, 635, 641, 642, 712, 714, 735, 735, 780], "X": [-58, 77, 87, 94, 95, 96, 96, 97, 97, 98, 101, 104, 107, 118, 119, 123, 126, 127, 138, 142, 145, 157, 157, 173, 174, 178, 183, 215, 216, 216, 219, 220, 225, 229, 232, 244, 248, 249, 251, 258, 258, 263, 265, 266, 271, 271, 273, 275, 278, 296, 300, 310, 317, 322, 322, 393, 400, 407, 410, 418, 490, 506, 563, 578, 633, 634, 635, 640, 641, 642, 703, 727, 728, 737, 780], "Z": [29, 29, 31, 31, 51, 52, 66, 66, 76, 76, 88, 88, 111, 111, 121, 124, 124, 126, 131, 131, 132, 132, 133, 133, 146, 156, 156, 195, 200, 201, 201, 219, 224, 229, 230, 230, 237, 237, 239, 239, 241, 245, 245, 248, 250, 250, 252, 252, 253, 253, 257, 257, 257, 257, 259, 390, 393, 404, 407, 416, 630, 630, 631, 631, 632, 632, 639, 639, 640, 640, 686, 694, 700, 705, 796]}, "dispersion_cm-1": {"(ζ, 0, 0)": {"ζ = 0": [0, 0, 0, 55, 55, 55, 56, 74, 79, 91, 91, 93, 95, 110, 116, 124, 124, 125, 130, 131, 132, 132, 133, 138, 144, 148, 172, 176, 201, 201, 213, 218, 220, 232, 232, 233, 234, 234, 236, 240, 242, 246, 246, 247, 250, 251, 252, 252, 252, 252, 257, 257, 257, 257, 258, 390, 397, 397, 412, 414, 622, 630, 631, 631, 632, 632, 636, 639, 640, 640, 686, 693, 701, 727, 783], "ζ = 1/4*": [66, 67, 73, 78, 78, 81, 86, 88, 94, 95, 102, 111, 113, 116, 116, 118, 118, 126, 135, 136, 143, 145, 161, 168, 169, 175, 175, 184, 186, 188, 205, 209, 210, 219, 222, 235, 239, 240, 241, 248, 250, 255, 257, 259, 261, 264, 266, 268, 268, 280, 281, 288, 288, 303, 304, 394, 399, 402, 404, 404, 546, 557, 583, 594, 631, 632, 634, 640, 641, 641, 715, 727, 727, 731, 782], "ζ = 1/2": [-58, 77, 87, 94, 95, 96, 96, 97, 97, 98, 101, 104, 107, 118, 119, 123, 126, 127, 138, 142, 145, 157, 157, 173, 174, 178, 183, 215, 216, 216, 219, 220, 225, 229, 232, 244, 248, 249, 251, 258, 258, 263, 265, 266, 271, 271, 273, 275, 278, 296, 300, 310, 317, 322, 322, 393, 400, 407, 410, 418, 490, 506, 563, 578, 633, 634, 635, 640, 641, 642, 703, 727, 728, 737, 780]}, "(ζ, ζ, 0)": {"ζ = 0": [0, 0, 0, 55, 55, 55, 56, 74, 79, 91, 91, 93, 95, 110, 116, 124, 124, 125, 130, 131, 132, 132, 133, 138, 144, 148, 172, 176, 201, 201, 213, 218, 220, 232, 232, 233, 234, 234, 236, 240, 242, 246, 246, 247, 250, 251, 252, 252, 252, 252, 257, 257, 257, 257, 258, 390, 397, 397, 412, 414, 622, 630, 631, 631, 632, 632, 636, 639, 640, 640, 686, 693, 701, 727, 783], "ζ = 1/4*": [68, 83, 84, 87, 88, 91, 92, 98, 99, 100, 104, 105, 105, 106, 108, 116, 119, 134, 141, 142, 161, 163, 166, 167, 169, 170, 172, 184, 188, 191, 196, 197, 203, 216, 218, 232, 233, 237, 237, 238, 242, 246, 254, 256, 260, 279, 288, 307, 307, 308, 308, 322, 323, 328, 331, 386, 386, 390, 392, 399, 532, 546, 573, 575, 576, 582, 584, 587, 596, 651, 738, 749, 750, 753, 791], "ζ = 1/2": [-90, -90, -87, -73, 76, 87, 87, 89, 91, 96, 96, 99, 101, 105, 108, 108, 110, 110, 111, 114, 114, 114, 117, 117, 160, 167, 167, 176, 176, 204, 207, 224, 224, 260, 265, 265, 273, 274, 274, 275, 275, 276, 276, 277, 277, 321, 321, 328, 328, 335, 335, 343, 343, 352, 352, 352, 352, 376, 381, 395, 482, 484, 485, 488, 498, 500, 507, 571, 589, 653, 746, 757, 757, 762, 793]}, "(0, 0, ζ)": {"ζ = 0": [0, 0, 0, 55, 55, 55, 55, 74, 74, 91, 91, 93, 95, 110, 110, 124, 124, 130, 130, 132, 132, 133, 133, 138, 143, 150, 173, 176, 201, 201, 213, 218, 220, 232, 232, 233, 234, 234, 236, 240, 240, 246, 246, 250, 250, 251, 252, 252, 252, 252, 257, 257, 257, 257, 258, 388, 397, 398, 412, 414, 630, 630, 631, 631, 632, 632, 639, 639, 640, 640, 686, 693, 701, 704, 796], "ζ = 1/4*": [15, 15, 26, 44, 44, 63, 63, 74, 75, 75, 89, 89, 110, 111, 111, 124, 124, 130, 130, 132, 132, 133, 133, 133, 145, 152, 164, 186, 201, 201, 208, 219, 223, 230, 231, 231, 235, 235, 239, 240, 240, 245, 245, 250, 250, 250, 252, 252, 253, 253, 257, 257, 257, 257, 259, 389, 394, 401, 409, 416, 630, 630, 631, 631, 632, 632, 639, 639, 640, 640, 686, 693, 701, 704, 796], "ζ = 1/2": [29, 29, 31, 31, 51, 52, 66, 66, 76, 76, 88, 88, 111, 111, 121, 124, 124, 126, 131, 131, 132, 132, 133, 133, 146, 156, 156, 195, 200, 201, 201, 219, 224, 229, 230, 230, 237, 237, 239, 239, 241, 245, 245, 248, 250, 250, 252, 252, 253, 253, 257, 257, 257, 257, 259, 390, 393, 404, 407, 416, 630, 630, 631, 631, 632, 632, 639, 639, 640, 640, 686, 694, 700, 705, 796]}}, "density_of_states": {"bin_width_cm-1": 40, "percent_of_modes": [0, 3, 18, 9, 9, 9, 14, 6, 4, 4, 2, 0, 2, 2, 3, 4, 1, 1, 5, 2], "percent_imaginary": 0.9}, "mean_frequency_cm-1": null, "zero_point_energy_meV_per_atom": null, "vibrational_entropy_J_per_K_mol_atoms": null, "isochoric_heat_capacity_J_per_K_mol_atoms": null}, "ground_state": {"method": "r²SCAN", "program": "our DFT code", "energy_above_hull_meV_per_atom": 7, "magnetic_order": "none"}, "notes_on_the_results": {"notes": ["There are imaginary modes at 4 of the 6 wavevectors that were calculated. The lowest calculated mode is 92i cm⁻¹ at A. It has 94% of its kinetic energy on O. O moves furthest. So the crystal would distort at 0 K, unless zero-point motion prevents it. Heat can make such a structure stable, which harmonic phonons can't show.", "The sums over the modes don't count as values, since they need every mode to be real. With every imaginary mode, which is 0.9% of all, taken as a real one of the same size, the sums over the zone give a mean frequency of 292 cm⁻¹, a zero-point energy of 54.2 meV per atom, and at 298 K an entropy of 24.7 and a heat capacity of 20.6 J/(K·mol of atoms). The lowest gap in the spectrum runs from 418 to 480 cm⁻¹."]}, "run_times": {"this_property": ["Our DFT code, r²SCAN single point (25 atoms, 128 k-points): 37 s on 4 vCPUs (AMD EPYC).", "Our DFT code, r²SCAN single point, 76 runs: from 14 s (25 atoms, 128 k-points) to 65 s (50 atoms, 64 k-points) on 16 vCPUs (AMD EPYC), summing to 51 min.", "Our DFT code, r²SCAN DFPT permittivity and Born charges with their ground state (25 atoms, 50 k-points, further k-points of its own for the field's response): 43 s on 16 vCPUs (AMD EPYC).", "phonopy, phonon spectrum and thermal properties from given force constants (25 atoms): 5 s on 4 vCPUs (AMD EPYC).", "phonopy, phonon density of states from given force constants (25 atoms): 3 s on 4 vCPUs (AMD EPYC).", "phonopy, phonon dispersion from given force constants (25 atoms): 2 s on 4 vCPUs (AMD EPYC).", "Together these used 14 vCPU-hours."]}}